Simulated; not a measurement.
{"formula": "Mn2HfSe4", "space_group": "P4_122", "property": "magnetic ground state among collinear orders", "method": {"name": "r²SCAN", "program": "dft", "known_error": "On insulators without a U in our tests, it told rightly whether a magnet has a net moment or is an antiferromagnet in 124 of 135, missed measured ordered moments by 0.4 μB on average, and gave an order to 9 of 22 that really have none. Its competing phases and elements may have used any of our builds. Put on one zero, their energies agreed within 0.13 meV per atom in nine of ten, but about one magnetic run in fifty ended in another state."}, "notes": ["The moments are spins alone, and a site's is that within a sphere whose radius is about 0.4 of its atom's shortest bond.", "A label such as Mn1 counts that element's sites, in the structure's order.", "The values with spin–orbit coupling rest on a further run, with no atom moved and the spins started along c. All the others leave it out."], "caution": "Some of these results are doubtful; see the notes after them.", "structure": {"cell": {"a": 7.827, "c": 10.983}, "sites": [["Mn", "4a", 0, 0.2482, 0], ["Mn", "4c", 0.249, 0.249, 0.375], ["Hf", "4b", 0.5, 0.2378, 0], ["Se", "8d", 0.014, 0.2507, 0.7546], ["Se", "8d", 0.255, 0.4861, 0.9931]], "relaxed_in": "r²SCAN", "starting_structure": "a calculated one from the Alexandria database"}, "values": {"magnetic_order": "ferrimagnetic", "kind_of_order_is_decided_in_this_method": true, "net_moment_μB_per_formula_unit": 0.0, "site_moments_μB": {"Mn1": 4.37, "Mn2": -4.23}, "with_spin_orbit": {"sizes_of_spin_moments_μB": {"Mn": {"from": 4.22, "to": 4.37}}}, "without_it_on_the_same_k_points": {"sizes_of_spin_moments_μB": {"Mn": {"from": 4.23, "to": 4.37}}}, "list_of_orders": [{"order": "the ground state's order (spins opposed in none of the Mn1–Mn1 pairs at 3.90 Å, all of the Mn1–Mn2 pairs at 4.58 Å and all at 4.62 Å)", "energy_meV_per_magnetic_atom": -71}, {"order": "spins opposed in none of the Mn1–Mn1 pairs at 3.90 Å, 3/4 of the Mn1–Mn2 pairs at 4.58 Å and 3/4 at 4.62 Å", "energy_meV_per_magnetic_atom": -57}, {"order": "spins opposed in half of the Mn1–Mn1 pairs at 3.90 Å, 3/4 of the Mn1–Mn2 pairs at 4.58 Å and 3/4 at 4.62 Å", "energy_meV_per_magnetic_atom": -56}, {"order": "spins opposed in all of the Mn1–Mn1 pairs at 3.90 Å, half of the Mn1–Mn2 pairs at 4.58 Å and half at 4.62 Å", "energy_meV_per_magnetic_atom": -48}, {"order": "parallel spins", "energy_meV_per_magnetic_atom": 0}]}, "ground_state": {"method": "r²SCAN", "program": "dft", "energy_above_hull_meV_per_atom": 42}, "notes_on_the_results": {"notes": ["By their coarse meshes of k-points, the list's energies can be several meV off.", "Spins are parallel out to 3.88 Å, and opposed in all of the Mn1–Mn2 pairs at 4.56 Å and in all at 4.60 Å.", "This is the lowest state found from 28 collinear starts. The list's distances and energies, per Mn, are from rougher runs with fewer k-points, on the structure relaxed from parallel spins. With the two compared states relaxed and with the full k-points, this state lies 75 meV per Mn below parallel spins. The list leaves out further states, from −55 up.", "Without a U, the gap in r²SCAN of a compound with moments on an open d shell can be several times too narrow."]}}